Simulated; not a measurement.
{"formula": "Bi2MgS4", "space_group": "C2/m", "property": "surface energy and band edges", "of": {"face": "(1 0 0)", "termination": "Bi, with S at 1.30 Å beneath it as cut"}, "method": {"name": "r²SCAN on a slab, with HSE06 for the band edges that are marked so", "program": "dft", "known_error": "In our tests on ten faces, ionisation energies were on average 0.4 eV off in HSE06 and 0.8 in r²SCAN, and up to 1.1 and 1.7 too low (MgO), and seven faces' affinities 0.3 and 0.4 eV off on average, and up to 0.9 and 1.2; the surface energy is untested."}, "notes": ["The band edges are the crystal's own, and leave out the face's states in the gap.", "The cut isn't flat, but goes round some atoms.", "The cut breaks 17.0 Bi–S (3.02 to 3.07 Å) bonds per nm², for the two new faces together.", "The slab is bare and stoichiometric. A learned potential (PET-OMat) chose its cut and starting positions, from which r²SCAN relaxed it, with its middle held. A reconstruction may have been missed.", "The remaining notes are on the crystal's structure and ground state.", "Without spin–orbit coupling, the gap in r²SCAN of a compound of Pb, Bi or Po can be far wider than the real one, as it is in PbTe and Bi₂Te₃.", "With spin–orbit coupling a gap in r²SCAN is usually too narrow, so it needn't be nearer the real one than the gap without."], "structure": {"cell": {"a": 12.774, "b": 3.919, "c": 15.033, "beta": 114.83}, "sites": [["Bi", "4i", 0.222, 0, 0.37], ["Bi", "4i", 0.3532, 0, 0.1367], ["Mg", "2a", 0, 0, 0], ["Mg", "2c", 0, 0, 0.5], ["S", "4i", 0.0099, 0, 0.1717], ["S", "4i", 0.1659, 0, 0.6766], ["S", "4i", 0.3441, 0, 0.9605], ["S", "4i", 0.3936, 0, 0.5476]], "relaxed_in": "r²SCAN", "starting_structure": "a calculated one from the Open Quantum Materials Database", "slab": {"atoms": 42, "thickness_A": 17.4, "surface_cell": {"a": 3.92, "b": 15.03, "gamma": 90.0}}}, "values": {"surface_energy_J_per_m2": 0.5, "ionisation_energy_eV": 4.4, "electron_affinity_eV": 2.41, "ionisation_energy_hse06_eV": 4.64, "electron_affinity_hse06_eV": 2.31, "gap_at_face_eV": 0.78, "empty_surface_states_below_conduction_bottom_eV": 1.2, "tensile_surface_stress_averaged_over_directions_N_per_m": 0.2, "outer_atoms_move_out_from_slab_middle_A": {"Bi": -0.14}}, "ground_state": {"method": "r²SCAN", "program": "dft", "energy_above_hull_meV_per_atom": 0, "magnetic_order": "none"}, "notes_on_the_results": {"notes": ["The values leave out spin–orbit coupling, which takes the crystal's gap from 1.98 to 1.45 eV, and can move both band edges."]}, "run_times": {"this_property": ["The learned potential PET-OMat, first guess at the structure, which DFT may not use (14 atoms): 7 s on 4 vCPUs (AMD EPYC).", "The learned potential PET-OMat, screening and relaxations of candidate slabs, 3 runs (at most 128 atoms): from 46 s (1 face) to 5.2 min (15 faces) on 16 vCPUs (AMD EPYC), summing to 7.8 min.", "r²SCAN single point, 7 runs (cell with vacuum): from 14 s (56 atoms, 6 k-points) to 61 s (84 atoms, 6 k-points) on 16 vCPUs, summing to 3.4 min.", "r²SCAN single point, 6 runs: from 15 s (14 atoms, 8 k-points, cell with vacuum) to 63 s (28 atoms, 10 k-points, cell with vacuum) on 4 vCPUs (Intel Xeon), summing to 3.1 min.", "r²SCAN relaxation in a fixed cell, 6 runs (cell with vacuum): from 7 s (14 atoms, 15 k-points, 6 steps) to 75 s (84 atoms, 4 k-points, 8 steps) on 16 vCPUs, summing to 4.4 min.", "r²SCAN single point with band energies, 3 runs (cell with vacuum): from 58 s (28 atoms, 18 k-points, bands at 32 k-points) to 3.0 min (84 atoms, 6 k-points, bands at 17 k-points) on 16 vCPUs (Intel Xeon), summing to 5.1 min.", "r²SCAN single point with band energies (14 atoms, 36 k-points, bands at 1 k-point): 14 s on 4 vCPUs (Intel Xeon).", "HSE06 single point with band energies (14 atoms, 36 k-points, bands at 6 k-points): 34 s on 16 vCPUs (Intel Xeon).", "HSE06 single point, 3 runs (cell with vacuum): from 21 s (14 atoms, 8 k-points) to 2.5 min (56 atoms, 2 k-points) on 16 vCPUs (Intel Xeon), summing to 5.3 min.", "Together these used 7.3 vCPU-hours.", "These runs were for 3 cuts of its faces together."]}}